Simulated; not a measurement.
{"formula": "Mg2RhIn2", "space_group": "Ibam", "property": "electric field gradients and quadrupole couplings", "method": {"name": "r²SCAN", "program": "dft", "known_error": "In our tests on 74 crystals, 83 quadrupole couplings of various elements lay typically 10% from the measured ones, and within 25% four times in five, though small ones can be far off."}, "notes": ["The gradients are for atoms at rest. Vzz is the tensor's principal value of largest size. A coupling is the size of eQVzz/h, for the isotope's tabulated quadrupole moment Q (Stone, IAEA, INDC(NDS)-0833, 2021).", "Spin–orbit coupling is left out, which can move the gradients at and beside In. In our tests it moved some heavy elements' by next to nothing, and Bi's in Bi₂Se₃ by over half."], "caution": "Some of these results are doubtful; see the notes after them.", "values": {"sites": {"Mg": {"Vzz_1e21_V_per_m2": -1.63, "asymmetry": 0.51, "isotope": "25Mg", "quadrupole_coupling_size_MHz": 7.87, "highest_NQR_line_MHz": 2.25}, "Rh": {"Vzz_1e21_V_per_m2": -7.81, "asymmetry": 0.43}, "In": {"Vzz_1e21_V_per_m2": -12.9, "asymmetry": 0.15, "Vzz_axis": "at 34° to its shortest bond (to Rh)", "isotope": "115In", "quadrupole_coupling_size_MHz": 241, "highest_NQR_line_MHz": 40.1}}}, "structure": {"cell": {"a": 6.17, "b": 12.065, "c": 5.782}, "sites": [["Mg", "8j", 0.1751, 0.1654, 0], ["Rh", "4a", 0, 0, 0.25], ["In", "8j", 0.1741, 0.4105, 0]], "relaxed_in": "r²SCAN", "starting_structure": "a calculated one from the Alexandria database"}, "ground_state": {"method": "r²SCAN", "program": "dft", "energy_above_hull_meV_per_atom": 95, "magnetic_order": "none"}, "notes_on_the_results": {"notes": ["Among the atoms of In, Vzz lies along 2 different directions.", "By Löwdin's projections, In's p orbital along the axis of Vzz holds 0.96 electrons, and the two across it 0.80 each on average. These counts move charge from anions to cations, so they compare only between sites with like neighbours, and to about 0.03 electron. In our tests an imbalance of under 0.2 electron followed the gradient poorly.", "At Mg and Rh, a coarser mesh of k-points may change the gradient by up to a quarter, or by 0.04 × 10²¹ V/m² where it is small."]}, "run_times": {"this_property": ["r²SCAN single point with electric field gradients, 2 runs (10 atoms): 11 s (864 k-points) and 24 s (2,000 k-points) on 16 vCPUs (AMD EPYC).", "r²SCAN single point (10 atoms, 432 k-points): 40 s on 4 vCPUs (AMD EPYC).", "Together these used 12 vCPU-minutes."]}}